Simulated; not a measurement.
{"formula": "Cs2Te4O9", "space_group": "I-42d", "property": "Bader charges", "method": {"name": "r²SCAN, with Bader's analysis of the density", "program": "our DFT code", "known_error": "In our tests on over 100 crystals, our DFT code's and VASP's mean charges of an element differed by 0.01 e in the median, and by about 0.3 e at most, in perchlorates, where our DFT code's match a calculation with all the electrons."}, "notes": ["Sites are numbered by element in the order of the structure's list, and are given only where an element's atoms differ by 0.05 e or more.", "A Bader charge is not an oxidation state: in a salt it's usually smaller, and in an alloy it also counts how the atoms share the space.", "Our own script averages the atoms' charges, and gives any maximum of the density on a bond between two like atoms of a non-metal or metalloid to those atoms.", "The values leave out spin–orbit coupling.", "The remaining notes are on the crystal's structure and ground state.", "The gap in r²SCAN is typically 20 to 30% too narrow, by our tests."], "values": {"mean_charges_e": {"Cs": 0.9, "Te": 2.35, "O": -1.24}, "charges_of_unlike_sites_e": {"O1": -1.28, "O2": -1.23, "O3": -1.26, "O4": -1.24, "O5": -1.23}, "mean_basin_volumes_Å3": {"Cs": 38.3, "Te": 18.6, "O": 16.5}}, "structure": {"cell": {"a": 10.8, "c": 20.615}, "sites": [["Cs", "8c", 0, 0, 0.2455], ["Cs", "8d", 0.2803, 0.25, 0.125], ["Te", "16e", 0.1108, 0.1341, 0.4283], ["Te", "16e", 0.1212, 0.1247, 0.9381], ["O", "8c", 0, 0, 0.398], ["O", "16e", 0.0039, 0.7015, 0.7661], ["O", "16e", 0.0544, 0.2147, 0.3482], ["O", "16e", 0.0658, 0.1714, 0.0207], ["O", "16e", 0.1739, 0.7144, 0.0527]], "relaxed_in": "r²SCAN", "starting_structure": "a calculated one from the Materials Project"}, "ground_state": {"method": "r²SCAN", "program": "our DFT code", "energy_above_hull_meV_per_atom": 0, "magnetic_order": "none"}, "run_times": {"this_property": ["Our DFT code, r²SCAN single point with Bader charges (60 atoms, 32 k-points): 76 s on 16 vCPUs (Intel Xeon)."]}}